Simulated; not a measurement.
{"formula": "Ca2PdGa3", "space_group": "Fmmm", "property": "orbital make-up of the electronic states", "method": {"name": "r²SCAN, with Löwdin's projections of the states", "program": "our DFT code", "known_error": "In our tests on 61 crystals, our DFT code and VASP agreed within 0.05 eV on a centre and 1 point on a share nine times in ten, but another choice of orbitals often changes a share by 10 to 60% of itself, and typically moves a centre by 0.1 eV, or by 0.3 for an early metal's d and 0.7 for a metal's p."}, "notes": ["Our DFT code projects the states on free atoms' orbitals, made orthogonal by Löwdin's method, and our own script averages over energy, so counts and shares are approximate.", "A shell's centre is the mean energy of the middle 80% of its filled states, over all its element's atoms, and its marks are the means around their 10% and 90% points. Its count includes its share of the bonds, so a formally empty shell has one too.", "Energies are from the Fermi level, and states are counted down to −12 eV, or −17 for Ga 4s and Ga 4p. A shell may have gaps between its marks, so its centre is a mean and needn't be a level. Weight in a distant band can pull a mark far out, and the centre too.", "Densities of states are of both spins, and are converged to about 5%, except beside narrow peaks and in dips. Those at the Fermi level are averaged over about 0.1 eV, so beside a steep edge they take in its tail.", "The rest of the states lies in shells that aren't named, such as most elements' outer s, or in no orbital, as between the atoms. Most metals' empty p shells aren't projected on, so their neighbours' counts and shares take in part of that weight.", "The empty d shell of Ca is projected on for the shares, and not for the counts.", "The d shell of Ca is wide enough to take in part of the neighbours' states, so its weight at the Fermi level can be too high."], "structure": {"cell": {"a": 7.269, "b": 8.979, "c": 15.522}, "sites": [["Ca", "8f", 0.25, 0.25, 0.25], ["Ca", "8g", 0.2475, 0, 0], ["Pd", "8i", 0, 0, 0.1666], ["Ga", "8i", 0, 0, 0.3302], ["Ga", "16m", 0, 0.2459, 0.0847]], "relaxed_in": "r²SCAN", "starting_structure": "a calculated one from the Alexandria database"}, "values": {"filled_shells": {"Pd 4d": {"electrons_per_atom": 9.4, "centre_eV": -2.94, "lower_mark_eV": -3.8, "upper_mark_eV": -2.0}, "Ga 4s": {"electrons_per_atom": 1.3, "centre_eV": -6.16, "lower_mark_eV": -8.3, "upper_mark_eV": -1.9}, "Ga 4p": {"electrons_per_atom": 2.5, "centre_eV": -2.27, "lower_mark_eV": -6.1, "upper_mark_eV": -0.4}}, "states_at_the_fermi_level_per_eV_per_atom": 0.45, "mean_states_per_eV_per_atom_in_ranges_from_the_fermi_level": {"−1.5 to 0 eV": 0.48, "−0.3 to 0 eV": 0.46, "0 to 0.3 eV": 0.45, "0 to 1.5 eV": 0.37}, "shares_at_the_fermi_level_percent": {"Ga 4p": 57, "Ca 3d": 24, "Pd 4d": 10, "Ga 4s": 3, "the rest": 6}, "states_at_the_fermi_level_per_eV_per_atom_of_its_element": {"Ca 3d": 0.33, "Pd 4d": 0.27, "Ga 4s": 0.03, "Ga 4p": 0.51}}, "ground_state": {"method": "r²SCAN", "program": "our DFT code", "energy_above_hull_meV_per_atom": 56, "magnetic_order": "none"}, "notes_on_the_results": {"notes": ["Within 1.5 eV of the Fermi level the density of states, per eV and atom and averaged over about 0.1 eV, is highest (0.66) at −0.40 eV. Within 1.5 eV of the Fermi level it is lowest (0.29) at +0.80 eV.", "The remaining notes are on the crystal's structure and ground state.", "The crystal lies 56 meV per atom above another structure of this formula, one from Alexandria in space group Cm."]}, "run_times": {"this_property": ["Our DFT code, r²SCAN single point with density of states, 2 runs (12 atoms, 7×7×7 k-mesh, 13×13×13 k-mesh for the density of states): 63 s to 2.1 min each on 16 vCPUs (Intel Xeon).", "Of these, the runs added for the analysis of the shells (methods run: r²SCAN) used 33 vCPU-minutes.", "Of these, the runs added for the analysis of the Fermi level (methods run: r²SCAN) used 17 vCPU-minutes.", "A calculation may also rest on runs that weren't added for it."]}}